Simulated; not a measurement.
{"formula": "Ni3VSe2S2", "space_group": "Cmm2", "property": "magnetocrystalline anisotropy and orbital moments", "method": {"name": "r²SCAN with spin–orbit coupling, in the projected form, by second variation, summed by tetrahedra, without the spins' canting", "program": "dft", "known_error": "On 20 ferromagnetic metals in our tests, given their measured structures and orders, it had the measured easy direction for 16 and the anisotropy constant within a factor of two for 10, but another order can reverse its sign. r²SCAN has no unique form for spins that can tilt. On 60 random magnets with small cells, in the DFT code but with smearing, older PAW data and coarser k-meshes, the spin–orbit part in its multicollinear form, which we trust less, differed from the projected form's by a median of 21%, and had the other sign for 6."}, "notes": ["The anisotropy field is 2K/M, the magnetic hardness is √(K/μ₀M²), and the bound on the energy product is for a coercivity as large as that field.", "The anisotropy is for 0 K, and includes the dipolar energy. We haven't tested the orbital moments against measurements.", "An element's sites are numbered as they come in the structure.", "The remaining notes are on the crystal's structure and ground state.", "Without a U, r²SCAN can turn an insulating sulfide or selenide with moments into a metal, as r²SCAN did GaV₄S₈ in our tests, though most such metals had no gap in HSE06 either.", "r²SCAN can give a metal moments that are too large, or that the real one lacks, and can choose the wrong order."], "structure": {"cell": {"a": 7.618, "b": 7.479, "c": 5.331}, "sites": [["Ni", "2a", 0, 0, 0], ["Ni", "4c", 0.25, 0.25, 0.4758], ["V", "2a", 0, 0, 0.4919], ["Se", "4e", 0, 0.2566, 0.741], ["S", "4d", 0.2342, 0, 0.2506]], "relaxed_in": "r²SCAN", "starting_structure": "a calculated one from the Open Quantum Materials Database"}, "values": {"anisotropy_constant_MJ_per_m3": 0.12, "anisotropy_energy_meV_per_magnetic_atom": 0.037, "easy_axis": "b", "hard_axis": "a", "direction_is_clear_of_the_k_point_error": true, "anisotropy_field_T": 1.3, "magnetic_hardness_parameter": 1.7, "bound_on_the_energy_product_kJ_per_m3": 10, "spin_magnetisation_T": 0.23, "orbital_moments_μB": {"spins along b": {"Ni1": 0.061, "Ni2": 0.057, "V": 0.001, "Se": 0.003}, "spins along c": {"Ni1": 0.049, "Ni2": 0.06, "V": -0.002, "Se": 0.003}}}, "ground_state": {"method": "r²SCAN", "program": "dft", "energy_above_hull_meV_per_atom": 21, "magnetic_order": "ferromagnetic"}, "notes_on_the_results": {"notes": ["Spin–orbit coupling is added to the collinear state by second variation. In r²SCAN the spin moments within atomic spheres are Ni1 0.74, Ni2 0.75, Se 0.09, S 0.09 μB.", "The easiest direction is b. Spins along c cost 0.0370 meV per magnetic atom more, and along a, the hardest, 0.1657. The barrier between the first two is K = 0.117 MJ/m³, to within about 0.039 from the k-points and how they are summed.", "In meV per magnetic atom, the energy along c less that along b is made of +0.047 from spin–orbit coupling in second variation with smearing, −0.010 from removing the smearing and +0.000 from the dipolar fields between the atoms (without a sample's shape). Half the change in each element's spin–orbit energy is Ni +0.097, V +0.004, Se −0.052, S −0.004. That splits what two elements cause together equally between them, and would add up to the first part if second order were exact.", "Orbital moments are means over a site's atoms, projected on orthogonalised (Löwdin) atomic orbitals, in second variation, and positive where parallel to the atom's spin.", "The dipolar part is summed over the spin density of the run without spin–orbit coupling. It leaves out each atom's field on itself, taking an atom to be all the points that lie nearest to it.", "In its projected form, r²SCAN sees the spin density only along the direction that is being tested, so a tilt of the spins away from that direction has no exchange field. Symmetry lets the spins cant when they lie along some of these directions. The projected form leaves out the energy of that canting, which can exceed the whole anisotropy, and reverse its sign.", "The finest k-mesh has 6,750 points. The directions' energies are summed on it by tetrahedra, which have no smearing but converge more slowly with the k-mesh. The density, the spin and orbital moments and the elements' shares have a Gaussian smearing of 0.1 eV. The PAW data and the cutoff, of 528 eV, are the defaults of the DFT code."]}, "run_times": {"this_property": ["r²SCAN single point (8 atoms, 250 k-points, spin-polarised): 61 s on 4 vCPUs (Intel Xeon).", "NumPy and SciPy, dipolar sum over the spin density: 6 s on 4 vCPUs (Intel Xeon).", "r²SCAN single point with force-theorem magnetic anisotropy, continued from the converged state, 2 runs (8 atoms, 250 k-points, spin-polarised): 7.9 min (2,000-point k-mesh for the non-self-consistent bands) and 20 min (6,750-point k-mesh for the non-self-consistent bands) on 4 vCPUs (Intel Xeon).", "Together these used 1.9 vCPU-hours."]}}